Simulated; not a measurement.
{"formula": "NaZnVO4", "space_group": "I-4", "property": "refractive index and optical absorption", "method": {"name": "r²SCAN by independent particles, moved to HSE06's gap, without excitons, local fields, phonons or spin–orbit coupling", "program": "dft", "known_error": "In our tests on 54 crystals with direct gaps over 1.2 eV, it missed the refractive index measured below the gap by 3% on average, while Abbe numbers were about a quarter too high, and absorption near the edge was often only half the measured."}, "notes": ["The onsets share the error of HSE06's gap. In our tests on 35 oxides of early transition metals to which it gave over 4 eV, HSE06's gap was always wider than the measured one, mostly an edge of absorption, by 1.0 eV on average.", "Coordinates of k are in the reciprocal axes of the conventional cell.", "The remaining notes are on the crystal's structure and ground state.", "In a chromate or an alkali metal's vanadate, the gap in r²SCAN can be too wide, as four were by 15 to 23% in our tests."], "caution": "The crystal's structure or ground state is in some doubt; see the notes after the results.", "values": {"refractive_index_at_long_wavelengths": 1.79, "electronic_permittivity": 3.22, "refractive_index_at_589_nm": 1.84, "refractive_index_at_589_nm_by_polarisation": {"across c": 1.83, "along c": 1.84}, "birefringence_at_long_wavelengths": 0.006, "birefringence_at_589_nm": 0.007, "abbe_number": 27, "onset_of_direct_absorption_at_1_per_μm_eV": 5.1, "onset_above_band_gap_eV": 0.22, "onset_of_direct_absorption_at_10_per_μm_eV": 5.29, "direct_absorption_at_589_nm_per_μm": 0, "efficiency_of_an_ideal_solar_cell_0.5_μm_thick_by_direct_absorption_percent": 0.0}, "structure": {"cell": {"a": 5.162, "c": 7.99}, "sites": [["Na", "2a", 0, 0, 0], ["Zn", "2b", 0, 0, 0.5], ["V", "2c", 0, 0.5, 0.25], ["O", "8g", 0.1579, 0.278, 0.372]], "relaxed_in": "r²SCAN", "starting_structure": "a calculated one from the Alexandria database"}, "ground_state": {"method": "r²SCAN", "program": "dft", "energy_above_hull_meV_per_atom": 20, "magnetic_order": "none"}, "notes_on_the_results": {"notes": ["Every transition is moved up by 1.32 eV, which makes the least direct gap 5.10 eV, as in HSE06. The band gap in HSE06 is 4.89 eV, and without phonons nothing is absorbed between the two.", "The transition across r²SCAN's least direct gap, at the zone-boundary point k = (0, 0, 1), is weak: its Kane energy 2|p|²/m is 0.71 eV, as a mean over polarisations (1.1 across c and 0.00 along c). That is summed over the 2 transitions within about 0.03 eV of the lowest. The first transition at that point whose mean Kane energy is 1 eV or more lies 0.44 eV higher.", "The polarisations' onsets lie close together: their spread, from where one reaches 1 per μm to where all do, is 0.02 eV.", "Up to 12 eV, the mean ε₂, smoothed by 0.1 eV, has peaks of 4.7 at 5.7 eV, 6.1 at 8.0 eV and 2.3 at 11.4 eV.", "The remaining notes are on the crystal's structure and ground state.", "Another structure of this formula, one from the Materials Project in space group P6_3, lies 15 meV per atom below the crystal."]}, "run_times": {"this_property": ["HSE06 single point (7 atoms, 4×4×4 k-mesh): 7 s on 16 vCPUs (Intel Xeon).", "r²SCAN single point with independent-particle optics (7 atoms, 144 k-points, 36-point k-mesh for the optics, 57 bands, k·p interpolation between the k-points): 22 s on 4 vCPUs (Intel Xeon).", "r²SCAN single point with independent-particle optics (7 atoms, 144 k-points, 1 k-point for the optics, 19 empty bands): 11 s on 4 vCPUs (Intel Xeon).", "Together these used 4.1 vCPU-minutes."]}}